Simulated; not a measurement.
{"formula": "Bi3InO6", "space_group": "R-3", "property": "point defect", "of": {"defect": "Cl on O's site", "site": ["O", "18f", 0.0562, 0.2017, 0.3936]}, "method": {"name": "r²SCAN supercell at one k-point, searched from several starting structures in PBEsol, corrected for its size, and set against HSE06's band edges", "program": "VASP 6.6.1, with our DFT code for the band edges and the permittivity, and pydefect 0.10.1 for the correction", "known_error": "Twenty donors' levels were 0.15 eV from measured ones on average, but the seven deeper than 0.1 eV were 0.4 off and the worst 1.4; formation energies were 0.5 eV off for Schottky and Frenkel pairs, nearly all in halides, and a like calculation of neutral oxygen vacancies was 0.8 eV off."}, "notes": ["Charges from +1 to −1 were calculated, in a supercell of 60 atoms whose images lie 10.3 Å apart. There, at one mean-value k-point, away from Γ, VASP relaxed twelve defect structures with PBEsol, and then, with r²SCAN, the best at each charge that the defect held. A relaxation stops, often at its first step in the second functional, once it is predicted to gain under 4 meV more in the first or 8 meV in the second, and that gain is counted. One that runs out of steps may have up to 50 meV left. The size correction (after Kumagai and Oba) uses a static permittivity of 15 to 28 by axis. Of two sites it is on the one that is lowest at a charge of +1, by 0.05 eV in PBEsol. Its other charges were started only there, and on another site its levels may differ.", "Only the nearest neighbours are listed, so longer bonds may be left out. In such a compound of Bi, HSE06's gap may be too wide as well as too narrow, and the levels' depths err with it. The edges' error also passes into the formation energies of charged states, and of those with a shallow or localised carrier.", "The remaining notes are on the crystal's structure and ground state.", "With spin–orbit coupling a gap in r²SCAN is usually too narrow, so it needn't be nearer the real one than the gap without."], "caution": "Some of these results are doubtful; see the notes after them.", "structure": {"cell": {"a": 10.327, "c": 10.749}, "sites": [["Bi", "18f", 0.05, 0.2571, 0.2031], ["In", "3a", 0, 0, 0], ["In", "3b", 0, 0, 0.5], ["O", "18f", 0.0202, 0.1725, 0.8715], ["O", "18f", 0.0562, 0.2017, 0.3936]], "relaxed_in": "r²SCAN", "starting_structure": "a calculated one from the Alexandria database"}, "values": {"host_band_gap_eV": 3.38, "stable_charges": [1, -1], "further_charges_may_be_stable": true, "transition_levels": [{"charges": "+1/-1", "above_valence_band_eV": 2.54, "below_conduction_band_eV": 0.84}], "formation_energy_with_fermi_level_at_valence_band_top_eV": {"+1": -0.23, "-1": 4.86}, "formation_energy_with_fermi_level_in_mid_gap_eV": 1.46, "growth_for_these_energies": {"favours_the_defect": "most", "chemical_potentials_from_elements_at_0_K_eV": {"Cl": -2.27, "O": -2.14}, "in_equilibrium_with": ["the phases into which the crystal would decompose, in its place", "elemental Bi", "solid Bi₂O₃ from the Materials Project", "solid Bi₂₄O₃₁Cl₁₀ from the Materials Project"]}}, "ground_state": {"method": "r²SCAN", "program": "our DFT code", "energy_above_hull_meV_per_atom": 59, "magnetic_order": "none"}, "notes_on_the_results": {"notes": ["Aligned by the mean electrostatic potential, HSE06's valence-band top lies 0.45 eV below r²SCAN's, and its conduction-band bottom 0.21 eV above r²SCAN's, whose gap is 2.72 eV with the supercell's settings. These values leave out spin–orbit coupling, which narrows the ground state's gap by 0.23 eV. Unless it is said below, a deep level stays put while those edges move, so its depth changes by that edge's shift.", "The level (+1/−1) takes more than one electron at once, but there the charge 0 lies 0.08 eV higher with its electron self-trapped (and its self-interaction taken out), so near that a negative U isn't shown.", "At a charge of +1, it has 1 In at 2.54 Å, 3 Bi at 2.68 to 2.99 Å and 2 O at 3.06 Å, where O had 3 Bi at 2.14 to 2.86 Å, 1 In at 2.19 Å and 2 O at 2.95 to 3.23 Å, and lies 0.5 Å off the site, and one Bi atom has moved 0.7 Å away from the defect's site. At a charge of −1, it has 1 In at 2.47 Å and 2 Bi at 2.88 to 2.96 Å, where O had 2 Bi at 2.14 to 2.37 Å and 1 In at 2.19 Å, and lies 0.4 Å off the site, and one O atom has moved 1.0 Å away from the defect's site.", "These energies put the crystal 59 meV per atom above its competing phases of other formulas, so it is taken as level with them, which narrows the chemical potentials' range or fixes them.", "The following capture's numbers are only for information, and aren't settled, since one of its two states is never stable. At a charge of 0 the defect can capture a hole from the valence-band top, which frees 2.63 eV. The atoms then move, by 8.9 amu^½ Å in mass-weighted distance, and give 1.09 eV to phonons, so the emission peaks at 1.54 eV. Of that relaxation, 0.28 eV is the correction for the cell's size, mostly for the ions' polarisation beyond it. The motion and its forces are only those within the cell. By the forces that set off that motion, the phonons' mean energy is 37 meV, and so the Huang–Rhys factor is 29. That makes the band 0.47 eV wide at half its height in the cold, and 0.60 eV at 300 K. The two states' parabolas cross 0.55 eV up, which is the classical barrier to capture without light. Any error in HSE06's gap passes into these energies. This capture is at the level (+1/0), 2.63 eV above the valence-band top and 0.76 eV below the conduction-band bottom. That isn't among the levels above, since the state at a charge of 0 misses being stable by 0.08 eV where it comes nearest. In that state the electron traps itself. 56% of its orbital is on one Bi, with 6% on one O nearby. The Bi's 3 bonds to O, of 2.18 to 2.22 Å, lengthen by between 0.04 and 0.12 Å, and its bond to Cl, of 2.99 Å, lengthens by 0.20 Å. The Bi moves 0.31 Å relative to those neighbours.", "With the Fermi level at the valence-band top, the formation energy is 2.40 eV at a charge of 0. By these runs that charge is never stable.", "Cl₂ and O₂ are taken as no richer than at 1000 K and 1 bar, and all else is at 0 K. With the Fermi level less than 0.23 eV above the valence-band top its energy is below zero, so it would form until it had pushed the Fermi level back. No growth is in equilibrium with so unstable a crystal. Its own atoms' chemical potentials are on average 0.06 eV higher than those that are used, and one element's may be many times that, which would shift the formation energies, but not the levels.", "The remaining notes are on the crystal's structure and ground state.", "Without spin–orbit coupling, a wide gap in r²SCAN of an oxide of Bi is typically within about 10% of the measured edge of absorption."]}, "run_times": {"this_property": ["Our DFT code, r²SCAN single point (20 atoms, 54 k-points): 14 s on 4 vCPUs (Intel Xeon Platinum 8488C).", "Our DFT code, HSE06 single point with band energies (20 atoms, 54 k-points, bands at 3 k-points): 2.9 min on 16 vCPUs (AMD EPYC).", "Our DFT code, r²SCAN single point with band energies (20 atoms, 81 k-points, bands at 4 k-points): 11 s on 4 vCPUs (Intel Xeon 6975P-C).", "Our DFT code, r²SCAN DFPT Γ-point phonons, permittivity and Born charges with their ground state (20 atoms, 54 k-points, further k-points of its own for the field's response): 74 s on 16 vCPUs (AMD EPYC).", "pydefect, finite-size charge corrections, 15 runs: 2 to 4 s each on 4 vCPUs, summing to 36 s.", "Its runs, timed or not, include those on the perfect crystal, and any on an element, but not those behind its hull of competing phases."]}}